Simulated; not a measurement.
{"formula": "Mn2Al3", "space_group": "P4_132", "property": "surface energy and work function", "of": {"face": "(1 1 1)", "termination": "half a plane of Al, with 3 Al at 0.58 Å and 3 Mn at 1.16 Å beneath it as cut"}, "method": {"name": "r²SCAN on a slab", "program": "dft", "known_error": "In our r²SCAN tests on four faces of Fe and Ni, work functions were 0.25 to 1.0 eV too low, and Fe's mean surface energy matched measurement; other magnets' are untested."}, "notes": ["The slab was started in the crystal's magnetic order, and no other was tried at the face.", "The surface stress is rough: in our test on one face of a metal, it went from 0.8 to 1.9 N/m with the mesh and the thickness.", "The moments are sizes, for each element's outermost atoms, however deep those lie. Each is within a sphere whose radius is about 0.4 of its atom's shortest bond, so a change in that bond at the face changes the value by that alone.", "The cut leaves half of one plane on each side, and a face that ends in a whole plane can have very different values.", "The slab is bare and stoichiometric. A learned potential (PET-OMat) chose its cut and starting positions, from which r²SCAN relaxed it. A reconstruction may have been missed, and no other thickness was tried.", "The remaining notes are on the crystal's structure and ground state.", "r²SCAN can give a metal moments that are too large, or that the real one lacks, and can choose the wrong order."], "caution": "The crystal's structure or ground state is in some doubt; see the notes after the results.", "structure": {"cell": {"a": 6.538}, "sites": [["Mn", "8c", 0.0638, 0.0638, 0.0638], ["Al", "12d", 0.125, 0.2011, 0.4511]], "relaxed_in": "r²SCAN", "starting_structure": "a calculated one from the Materials Project", "slab": {"atoms": 120, "thickness_A": 11.3, "surface_cell": {"a": 9.31, "b": 15.99, "gamma": 90.0}}}, "values": {"surface_energy_J_per_m2": 1.5, "work_function_eV": 4.31, "tensile_surface_stress_averaged_over_directions_N_per_m": 1.0, "outer_atoms_move_out_from_slab_middle_A": {"Al": -0.11}, "moment_within_spheres_of_topmost_atoms_μB": {"Mn": 3.46}, "their_moment_within_spheres_in_the_crystal_μB": {"Mn": 2.65}}, "ground_state": {"method": "r²SCAN", "program": "dft", "energy_above_hull_meV_per_atom": 92, "magnetic_order": "antiferromagnetic"}, "notes_on_the_results": {"notes": ["The cut breaks 36.3 Mn–Al (2.65 to 2.81 Å), 16.1 Al–Al (2.71 to 2.76 Å) and 4.0 Mn–Mn (2.41 to 2.45 Å) bonds per nm², for the two new faces together.", "Another cut of this face gives 1.51 J/m², as the mean of its two sides.", "The remaining notes are on the crystal's structure and ground state.", "In its magnetic order, a distortion strains the crystal by up to 0.9% and shifts atoms by up to 0.04 Å, which is averaged out in the structure that is given."]}, "run_times": {"this_property": ["The learned potential PET-OMat, first guess at the structure, which DFT may not use (40 atoms): 10 s on 4 vCPUs (AMD EPYC).", "The learned potential PET-OMat, screening and relaxations of candidate slabs, 5 runs: from 8 s (at most 96 atoms) to 2.2 min (at most 179 atoms, 4 faces) on 16 vCPUs (Intel Xeon), summing to 5.6 min.", "r²SCAN relaxation in a fixed cell, 5 runs (spin-polarised, cell with vacuum): from 39 min (80 atoms, 16 k-points, 6 steps) to 4.3 h (120 atoms, 12 k-points, 7 steps) on 16 vCPUs, summing to 10 h.", "r²SCAN relaxation in a fixed cell (120 atoms, 12 k-points, spin-polarised, cell with vacuum, 6 steps): 64 min on 32 vCPUs (AMD EPYC).", "r²SCAN single point, 5 runs (spin-polarised, cell with vacuum): from 16 min (80 atoms, 36 k-points) to 84 min (120 atoms, 24 k-points) on 32 vCPUs (AMD EPYC), summing to 3.0 h.", "r²SCAN single point, 4 runs (spin-polarised): from 3.1 min (40 atoms, 360 k-points) to 60 min (80 atoms, 54 k-points, cell with vacuum) on 16 vCPUs (AMD EPYC), summing to 76 min.", "Together these used 317 vCPU-hours.", "These runs were for 6 cuts of its faces together."]}}